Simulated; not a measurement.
{"formula": "TiV4Mn5", "space_group": "P4/mmm", "property": "magnetic moments under pressure", "method": {"name": "r²SCAN, from cells of slightly less and more volume with the shape and atoms relaxed, at 0 K", "program": "dft", "known_error": "In our tests of r²SCAN on three strongly magnetic metals, the net moment's fall with pressure was within 12% of the measured one in two of them, but three times too small in YFe₂, and in 29 crystals whose d ln m/d ln V was 1 or more, another meta-GGA found no magnetic order in half, and typically differed by a factor of two in the rest."}, "notes": ["r²SCAN can give V, Cr or Mn moments that are too large, or that the real metal lacks, and may then make it far too soft. In one test, on ten metals in which a third or more of the atoms were of those elements and had at least 1 μB, three bulk moduli were 24 to 43% below the measured ones, and the rest within 18%.", "The remaining notes are on the crystal's structure and ground state.", "r²SCAN can give a metal moments that are too large, or that the real one lacks, and can choose the wrong order.", "r²SCAN's large moments on V made several metals' volumes over 5% too large in our tests."], "structure": {"cell": {"a": 2.968, "c": 14.949}, "sites": [["Ti", "1a", 0, 0, 0], ["V", "2g", 0, 0, 0.2005], ["V", "2g", 0, 0, 0.4003], ["Mn", "1d", 0.5, 0.5, 0.5], ["Mn", "2h", 0.5, 0.5, 0.1066], ["Mn", "2h", 0.5, 0.5, 0.3021]], "relaxed_in": "r²SCAN", "starting_structure": "a calculated one from the Open Quantum Materials Database"}, "values": {"log_moment_slope_with_log_volume": 2.92, "hydrostatic_bulk_modulus_GPa": 68.6}, "ground_state": {"method": "r²SCAN", "program": "dft", "energy_above_hull_meV_per_atom": 0, "magnetic_order": "ferrimagnetic"}, "notes_on_the_results": {"notes": ["With 2% less and more volume (steps of 0.02 in ln V), and the shape and atoms relaxed, in the same magnetic order, the pressure changes by +1.53 and −1.22 GPa, which is a bulk modulus of 68.6 GPa. Each 1% of volume changes a by 0.30% and c by 0.40%.", "The integral of the spin density's size, which is 2.29 μB per atom, changes by −6.01% when squeezed and by +5.65% when stretched, so d ln m/d ln V is 2.92. The net moment changes by −0.171 and +0.225 μB per formula unit."]}, "run_times": {"this_property": ["r²SCAN relaxation in a fixed cell, 7 runs (10 atoms, 676 k-points, spin-polarised): from 14 s to 38 s (both of those: 3 steps) on 16 vCPUs, summing to 3.0 min."]}}